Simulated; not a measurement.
{"formula": "NaCrTi2O6", "space_group": "C2/c", "property": "band gap", "method": {"name": "HSE06, without phonons or spin–orbit coupling", "program": "dft", "known_error": "In our tests on 44 magnetic insulators of 3d metals, HSE06 missed the measured gap, mostly an edge of absorption, by 0.7 eV on average, and was usually too wide."}, "notes": ["Whether the gap is direct is judged in the zone of the magnetic cell, which is twice as large as the crystal's primitive cell and folds its bands.", "Excitations within a partly filled d shell can absorb light far below this gap.", "The remaining notes are on the crystal's structure and ground state.", "r²SCAN+U can choose the wrong magnetic order, or give one to a crystal that really has none."], "structure": {"cell": {"a": 10.82, "b": 8.95, "c": 5.498, "beta": 112.21}, "sites": [["Na", "4e", 0, 0.2001, 0.25], ["Cr", "4e", 0, 0.5743, 0.25], ["Ti", "8f", 0.2253, 0.1048, 0.8364], ["O", "8f", 0.097, 0.4163, 0.1406], ["O", "8f", 0.1502, 0.0225, 0.5033], ["O", "8f", 0.1498, 0.2887, 0.7772]], "relaxed_in": "r²SCAN+U (U = 1 eV on Cr and 1.4 eV on Ti)", "starting_structure": "a calculated one from the Open Quantum Materials Database"}, "values": {"band_gap_eV": 4.19, "gap_type": "indirect", "least_direct_gap_eV": 4.24, "sizes_of_the_largest_moments_within_atomic_spheres_μB": {"Cr": 2.45}}, "ground_state": {"method": "r²SCAN+U", "program": "dft", "energy_above_hull_meV_per_atom": 43, "band_gap_eV": 2.88, "magnetic_order": "antiferromagnetic"}, "run_times": {"this_property": ["HSE06 single point with band energies (40 atoms, 16 k-points, bands at 7 k-points, spin-polarised): 2.3 min on 32 vCPUs (AMD EPYC)."]}}